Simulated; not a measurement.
{"material": "amorphous La₀.₉Sc₀.₁O₁.₅ on Si", "family": "amorphous insulators on silicon, germanium and other cubic channels", "design": {"channel": "Si", "host": "La", "guest": "Sc", "share": 0.1, "nitrogen": 0}, "what": "one periodic stack of amorphous La₀.₉Sc₀.₁O₁.₅ and Si(001), with two interfaces", "formula": "La36Sc4O76Si88", "method": "A stack is periodic, with two abrupt interfaces on Si(001), and has no native oxide, interlayer, hydrogen or fixed charge. The insulator has just enough extra anions to take the electrons of the faces' cut bonds. The insulator was melted and quenched between the faces by the learned potential PET-MAD, with every mass set to 25 u, under restraints that keep the channel whole, its back bonds free of anions, the anions apart and the film unpolarised. Then r²SCAN relaxed it for up to about eight steps at one k-point, with the channel's inner planes held, and lined up the two sides by the potentials at their atoms. The insulator's edges are medians over 6 cells of the glass alone, which PET-MAD quenched and r²SCAN relaxed. They are from PBE0 with 1/ε∞ of exact exchange, in one snapshot of PET-MAD's zero-point and 300 K vibrations. The channel's edges are HSE06's at r²SCAN's lattice, with the valence edge raised as spin–orbit coupling raises r²SCAN's. The code is our DFT code, but for the channel's lattice and spin–orbit shift and the glass's ε∞, which are VASP's.", "check_against_measurements": {"summary": "This method failed its check, against internal photoemission from one group on 12 channels and photoemission from seven groups on silicon. Between channels, a change in the insulator's conduction edge over the channel's valence edge was 0.68 eV off (root mean square), where 0.5 was allowed and predicting no change gives 0.70. A change of insulator was 0.69 eV off for electrons, against 0.64, and 0.87 for holes, against 0.92. Without silica, both were about twice as far off as predicting no change. Against internal photoemission, the conduction edges of insulators other than silica lay 0.5 eV too low on silicon, on average, and 0.5 eV too high on germanium. Barriers for holes were 0.7 eV too high on average, and Al₂O₃'s and HfO₂'s on silicon 0.9 to 2.3 eV too high. Nine of the alloy channels weren't compared, SiGe among them. The channel's gap, which the barrier for electrons subtracts, is unchecked, as are the density, the permittivity and the bonds.", "properties": {}}, "caveats": ["The potential feels no long-range field, and it sets where the ions near the interface end up, and so the interface's dipole. Melting eight pairs again in r²SCAN moved their mean barriers by up to 0.7 eV, and the standard errors leave that out.", "A stack has a gap if r²SCAN gives it over 0.3 eV at its one k-point. The others are averaged in, and the mean is unsound if they are the majority.", "By our own rule, a cell is partly crystallised if its cations' strongest Bragg peak is over half a perfect crystal's. Glassy ones have 0.15 to 0.4 of it, and some lie between.", "The hybrid's gaps of these glasses can miss those of real films by about 2 eV either way. Silica's is 9.9 eV against a measured 8.9 (Afanas'ev and Stesmans, 2000)."], "against_photoemission": "This very pair wasn't compared. In the check's LaScO₃ on Si, the insulator's conduction edge over the channel's valence edge is 0.18 eV below one group's measured value, and the barrier for holes is within 0.1 eV of what follows from that group's gap of the insulator. This design may miss by another amount.", "this_stack": {"electron_barrier_ev": 1.707, "hole_barrier_ev": 2.167, "r2scan_gap_at_one_k_point_ev": 1.135}, "mean_of_all_stacks": {"electron_barrier_ev": 1.607, "hole_barrier_ev": 2.267, "percent_with_a_gap": 100.0}, "partly_crystallised": false, "strongest_bragg_peak_of_the_cations": 0.38, "mean_atom_of_the_channel_faces": {"bonds_to_insulator_anions": 2.0, "bonds_to_insulator_cations": 0.0, "bonds_along_the_face": 0.0, "share_with_under_four_bonds": 0.0}, "largest_force_left_ev_angstrom": 0.101, "quench_ps": 13.8, "structure_from_learned_potential": {"lattice_angstrom": [[10.88, 0.0, 0.0], [0.0, 10.88, 0.0], [0.0, 0.0, 31.422]], "sites_fractional": [["Si", 0.0236, 0.0271, 0.4352], ["Si", 0.2339, 0.2289, 0.4374], ["Si", 0.9763, 0.4727, 0.4381], ["Si", 0.2744, 0.7582, 0.4347], ["Si", 0.4725, 0.9743, 0.4401], ["Si", 0.7702, 0.2663, 0.4326], ["Si", 0.5164, 0.5283, 0.435], ["Si", 0.7289, 0.7323, 0.431], ["Si", 0.1251, 0.3724, 0.3937], ["Si", 0.3736, 0.12, 0.3941], ["Si", 0.1277, 0.8743, 0.3934], ["Si", 0.3768, 0.6246, 0.3886], ["Si", 0.6235, 0.3773, 0.3927], ["Si", 0.8792, 0.1257, 0.3901], ["Si", 0.6206, 0.8798, 0.3918], ["Si", 0.8764, 0.6203, 0.3918], ["Si", 0.0024, 0.2523, 0.3467], ["Si", 0.2504, 0.9995, 0.3477], ["Si", 0.0006, 0.7503, 0.3485], ["Si", 0.2475, 0.4977, 0.3478], ["Si", 0.4983, 0.2485, 0.3492], ["Si", 0.7498, 0.0004, 0.3476], ["Si", 0.5012, 0.7524, 0.3462], ["Si", 0.7489, 0.4988, 0.3471], ["Si", 0.125, 0.125, 0.303], ["Si", 0.375, 0.375, 0.303], ["Si", 0.125, 0.625, 0.303], ["Si", 0.375, 0.875, 0.303], ["Si", 0.625, 0.125, 0.303], ["Si", 0.875, 0.375, 0.303], ["Si", 0.625, 0.625, 0.303], ["Si", 0.875, 0.875, 0.303], ["Si", 0.0, 0.0, 0.2597], ["Si", 0.25, 0.25, 0.2597], ["Si", 0.0, 0.5, 0.2597], ["Si", 0.25, 0.75, 0.2597], ["Si", 0.5, 0.0, 0.2597], ["Si", 0.75, 0.25, 0.2597], ["Si", 0.5, 0.5, 0.2597], ["Si", 0.75, 0.75, 0.2597], ["Si", 0.125, 0.375, 0.2164], ["Si", 0.375, 0.125, 0.2164], ["Si", 0.125, 0.875, 0.2164], ["Si", 0.375, 0.625, 0.2164], ["Si", 0.625, 0.375, 0.2164], ["Si", 0.875, 0.125, 0.2164], ["Si", 0.625, 0.875, 0.2164], ["Si", 0.875, 0.625, 0.2164], ["Si", 0.0, 0.25, 0.1731], ["Si", 0.25, 0.0, 0.1731], ["Si", 0.0, 0.75, 0.1731], ["Si", 0.25, 0.5, 0.1731], ["Si", 0.5, 0.25, 0.1731], ["Si", 0.75, 0.0, 0.1731], ["Si", 0.5, 0.75, 0.1731], ["Si", 0.75, 0.5, 0.1731], ["Si", 0.125, 0.125, 0.1298], ["Si", 0.375, 0.375, 0.1298], ["Si", 0.125, 0.625, 0.1298], ["Si", 0.375, 0.875, 0.1298], ["Si", 0.625, 0.125, 0.1298], ["Si", 0.875, 0.375, 0.1298], ["Si", 0.625, 0.625, 0.1298], ["Si", 0.875, 0.875, 0.1298], ["Si", 0.0021, 0.9993, 0.0859], ["Si", 0.2514, 0.2484, 0.0865], ["Si", 0.0012, 0.4978, 0.0847], ["Si", 0.2508, 0.7507, 0.0852], ["Si", 0.4997, 0.0008, 0.0851], ["Si", 0.7516, 0.2496, 0.0849], ["Si", 0.5013, 0.5013, 0.0863], ["Si", 0.7528, 0.7468, 0.0868], ["Si", 0.1277, 0.3697, 0.0419], ["Si", 0.3752, 0.1272, 0.0409], ["Si", 0.1291, 0.877, 0.0407], ["Si", 0.379, 0.6281, 0.0417], ["Si", 0.6279, 0.3794, 0.0421], ["Si", 0.8811, 0.126, 0.0414], ["Si", 0.6313, 0.8752, 0.0438], ["Si", 0.8745, 0.622, 0.0411], ["Si", 0.0237, 0.2291, 0.9962], ["Si", 0.2337, 0.0227, 0.9957], ["Si", 0.9833, 0.7657, 1.0], ["Si", 0.2729, 0.4781, 0.0012], ["Si", 0.4844, 0.2747, 1.0], ["Si", 0.7755, 0.9783, 0.0007], ["Si", 0.5278, 0.7367, 0.9996], ["Si", 0.7305, 0.5197, 0.9958], ["O", 0.8071, 0.9955, 0.6608], ["O", 0.255, 0.6418, 0.7752], ["La", 0.4425, 0.006, 0.5693], ["O", 0.6041, 0.7088, 0.8225], ["La", 0.3421, 0.4072, 0.8979], ["O", 0.235, 0.6487, 0.6705], ["O", 0.4978, 0.1138, 0.7541], ["La", 0.5435, 0.7746, 0.6606], ["O", 0.1009, 0.3307, 0.5599], ["O", 0.9803, 0.4806, 0.6351], ["La", 0.958, 0.5464, 0.8957], ["O", 0.5706, 0.1965, 0.5704], ["O", 0.7206, 0.9394, 0.7692], ["O", 0.4254, 0.7369, 0.5954], ["La", 0.8694, 0.0656, 0.8082], ["O", 0.2148, 0.9586, 0.5589], ["O", 0.3099, 0.3846, 0.7953], ["O", 0.2133, 0.5856, 0.5748], ["O", 0.4834, 0.5647, 0.6671], ["La", 0.6908, 0.1074, 0.7152], ["La", 0.5554, 0.274, 0.8075], ["O", 0.4408, 0.8102, 0.7274], ["O", 0.7154, 0.2058, 0.4757], ["O", 0.0879, 0.0726, 0.8333], ["La", 0.0193, 0.9905, 0.6838], ["O", 0.3128, 0.3994, 0.6411], ["La", 0.8213, 0.8338, 0.6043], ["O", 0.8806, 0.8742, 0.9857], ["O", 0.7345, 0.6849, 0.652], ["La", 0.0518, 0.2474, 0.8779], ["O", 0.8845, 0.0919, 0.8856], ["Sc", 0.4526, 0.2958, 0.6118], ["O", 0.8057, 0.3244, 0.5666], ["O", 0.803, 0.2798, 0.6868], ["La", 0.1919, 0.1699, 0.7745], ["O", 0.5561, 0.263, 0.663], ["La", 0.5261, 0.0234, 0.9242], ["O", 0.6102, 0.1586, 0.8687], ["O", 0.1478, 0.4552, 0.8705], ["La", 0.2614, 0.0078, 0.8695], ["O", 0.2864, 0.2834, 0.481], ["O", 0.9891, 0.1182, 0.7456], ["O", 0.9771, 0.7369, 0.5561], ["La", 0.0069, 0.7536, 0.4879], ["O", 0.125, 0.1213, 0.9815], ["La", 0.7389, 0.9957, 0.5023], ["O", 0.3771, 0.8594, 0.4505], ["O", 0.3362, 0.1562, 0.6114], ["La", 0.2461, 0.4678, 0.5158], ["O", 0.9691, 0.9773, 0.4807], ["La", 0.4449, 0.5783, 0.8027], ["Sc", 0.14, 0.4796, 0.8023], ["La", 0.2666, 0.7349, 0.9328], ["O", 0.7154, 0.5579, 0.5436], ["O", 0.2842, 0.9582, 0.794], ["O", 0.0242, 0.1294, 0.6225], ["La", 0.8039, 0.7098, 0.7976], ["O", 0.0735, 0.8053, 0.7329], ["O", 0.4899, 0.7902, 0.9528], ["La", 0.1774, 0.7871, 0.6005], ["O", 0.8072, 0.7013, 0.8837], ["O", 0.5419, 0.2269, 0.9556], ["La", 0.0666, 0.1085, 0.5493], ["O", 0.0017, 0.8057, 0.6431], ["O", 0.0303, 0.7191, 0.9536], ["O", 0.8533, 0.032, 0.5624], ["O", 0.9688, 0.2855, 0.953], ["O", 0.052, 0.3131, 0.8039], ["La", 0.1208, 0.3139, 0.636], ["O", 0.0987, 0.4641, 0.7324], ["La", 0.1203, 0.7979, 0.8055], ["O", 0.2747, 0.2116, 0.8862], ["Sc", 0.3619, 0.5628, 0.6148], ["O", 0.7859, 0.7877, 0.475], ["O", 0.1373, 0.8299, 0.8834], ["O", 0.87, 0.3724, 0.8731], ["O", 0.001, 0.6089, 0.8193], ["O", 0.9196, 0.8647, 0.8269], ["La", 0.7693, 0.1742, 0.6145], ["O", 0.7658, 0.4768, 0.9481], ["La", 0.9912, 0.627, 0.689], ["O", 0.6205, 0.6361, 0.4483], ["La", 0.3182, 0.4501, 0.7138], ["O", 0.2949, 0.9686, 0.9523], ["O", 0.383, 0.6286, 0.8851], ["La", 0.9294, 0.4929, 0.5643], ["O", 0.7233, 0.023, 0.9549], ["La", 0.7521, 0.2533, 0.9164], ["O", 0.1251, 0.1289, 0.4523], ["O", 0.5388, 0.4477, 0.8588], ["La", 0.6612, 0.4701, 0.689], ["La", 0.38, 0.0826, 0.6814], ["O", 0.8677, 0.3729, 0.4498], ["O", 0.5339, 0.452, 0.751], ["La", 0.6044, 0.6372, 0.8962], ["La", 0.5606, 0.6799, 0.5334], ["O", 0.2358, 0.2318, 0.7049], ["O", 0.2365, 0.9217, 0.6729], ["O", 0.4587, 0.925, 0.8663], ["O", 0.6246, 0.6268, 0.9847], ["Sc", 0.2578, 0.7787, 0.7139], ["O", 0.3788, 0.3771, 0.9841], ["O", 0.0207, 0.5247, 0.4847], ["O", 0.6401, 0.8665, 0.5544], ["O", 0.5202, 0.0141, 0.4867], ["La", 0.5046, 0.9163, 0.7906], ["La", 0.6291, 0.3591, 0.5258], ["O", 0.4568, 0.4538, 0.5711], ["O", 0.824, 0.5521, 0.7362], ["O", 0.2188, 0.6907, 0.4765], ["O", 0.7426, 0.2285, 0.7769], ["La", 0.9125, 0.3477, 0.7471], ["La", 0.9265, 0.8847, 0.9017], ["O", 0.2258, 0.5299, 0.9557], ["O", 0.5217, 0.9799, 0.6387], ["O", 0.4663, 0.4974, 0.4826]]}, "structure_after_r2scan": {"lattice_angstrom": [[10.88, 0.0, 0.0], [0.0, 10.88, 0.0], [0.0, 0.0, 31.422]], "sites_fractional": [["Si", 0.0242, 0.0282, 0.4335], ["Si", 0.2352, 0.2303, 0.4353], ["Si", 0.976, 0.4751, 0.4368], ["Si", 0.2746, 0.7584, 0.4328], ["Si", 0.4739, 0.9739, 0.4386], ["Si", 0.7709, 0.2671, 0.4317], ["Si", 0.5186, 0.5299, 0.4343], ["Si", 0.7313, 0.7331, 0.4301], ["Si", 0.1255, 0.3747, 0.3929], ["Si", 0.3755, 0.1205, 0.3931], ["Si", 0.1276, 0.8747, 0.3922], ["Si", 0.378, 0.6242, 0.3878], ["Si", 0.6238, 0.3777, 0.3923], ["Si", 0.8791, 0.1268, 0.389], ["Si", 0.622, 0.8797, 0.391], ["Si", 0.8759, 0.6202, 0.3907], ["Si", 0.0032, 0.2533, 0.3463], ["Si", 0.2512, 0.0001, 0.3472], ["Si", 0.0005, 0.7502, 0.3478], ["Si", 0.2481, 0.4983, 0.3471], ["Si", 0.4991, 0.249, 0.3486], ["Si", 0.7502, 0.0007, 0.347], ["Si", 0.502, 0.7526, 0.3457], ["Si", 0.7486, 0.4984, 0.3465], ["Si", 0.125, 0.125, 0.303], ["Si", 0.375, 0.375, 0.303], ["Si", 0.125, 0.625, 0.303], ["Si", 0.375, 0.875, 0.303], ["Si", 0.625, 0.125, 0.303], ["Si", 0.875, 0.375, 0.303], ["Si", 0.625, 0.625, 0.303], ["Si", 0.875, 0.875, 0.303], ["Si", 0.0, 0.0, 0.2597], ["Si", 0.25, 0.25, 0.2597], ["Si", 0.0, 0.5, 0.2597], ["Si", 0.25, 0.75, 0.2597], ["Si", 0.5, 0.0, 0.2597], ["Si", 0.75, 0.25, 0.2597], ["Si", 0.5, 0.5, 0.2597], ["Si", 0.75, 0.75, 0.2597], ["Si", 0.125, 0.375, 0.2164], ["Si", 0.375, 0.125, 0.2164], ["Si", 0.125, 0.875, 0.2164], ["Si", 0.375, 0.625, 0.2164], ["Si", 0.625, 0.375, 0.2164], ["Si", 0.875, 0.125, 0.2164], ["Si", 0.625, 0.875, 0.2164], ["Si", 0.875, 0.625, 0.2164], ["Si", 0.0, 0.25, 0.1731], ["Si", 0.25, 0.0, 0.1731], ["Si", 0.0, 0.75, 0.1731], ["Si", 0.25, 0.5, 0.1731], ["Si", 0.5, 0.25, 0.1731], ["Si", 0.75, 0.0, 0.1731], ["Si", 0.5, 0.75, 0.1731], ["Si", 0.75, 0.5, 0.1731], ["Si", 0.125, 0.125, 0.1298], ["Si", 0.375, 0.375, 0.1298], ["Si", 0.125, 0.625, 0.1298], ["Si", 0.375, 0.875, 0.1298], ["Si", 0.625, 0.125, 0.1298], ["Si", 0.875, 0.375, 0.1298], ["Si", 0.625, 0.625, 0.1298], ["Si", 0.875, 0.875, 0.1298], ["Si", 0.0007, 0.9996, 0.0856], ["Si", 0.2488, 0.2502, 0.0865], ["Si", 0.9998, 0.4984, 0.0849], ["Si", 0.2495, 0.7514, 0.0854], ["Si", 0.4983, 0.0014, 0.0854], ["Si", 0.7503, 0.2499, 0.085], ["Si", 0.5007, 0.5009, 0.0866], ["Si", 0.7508, 0.7478, 0.0867], ["Si", 0.1236, 0.3706, 0.0413], ["Si", 0.3715, 0.1268, 0.0416], ["Si", 0.1263, 0.8757, 0.0403], ["Si", 0.3761, 0.6265, 0.0426], ["Si", 0.6242, 0.377, 0.042], ["Si", 0.8769, 0.1253, 0.0412], ["Si", 0.6261, 0.8744, 0.0436], ["Si", 0.8707, 0.6208, 0.0414], ["Si", 0.0188, 0.2288, 0.9959], ["Si", 0.2299, 0.0242, 0.9962], ["Si", 0.9784, 0.7639, 0.0], ["Si", 0.2705, 0.4788, 0.0012], ["Si", 0.4783, 0.2731, 0.9999], ["Si", 0.7707, 0.9765, 0.0005], ["Si", 0.5214, 0.7339, 0.9999], ["Si", 0.7246, 0.5193, 0.9964], ["O", 0.7998, 0.997, 0.6598], ["O", 0.2266, 0.649, 0.777], ["La", 0.4426, 0.9946, 0.5739], ["O", 0.5866, 0.7085, 0.8227], ["La", 0.3235, 0.4125, 0.8951], ["O", 0.2337, 0.6465, 0.671], ["O", 0.4706, 0.1158, 0.7545], ["La", 0.5349, 0.768, 0.6666], ["O", 0.1021, 0.3294, 0.5578], ["O", 0.9696, 0.4896, 0.6323], ["La", 0.9395, 0.5502, 0.8969], ["O", 0.5695, 0.191, 0.5727], ["O", 0.6951, 0.9458, 0.7669], ["O", 0.4257, 0.7371, 0.5978], ["La", 0.8433, 0.0707, 0.8076], ["O", 0.2106, 0.948, 0.5596], ["O", 0.2844, 0.3938, 0.793], ["O", 0.2148, 0.5848, 0.5742], ["O", 0.48, 0.5577, 0.6663], ["La", 0.67, 0.1027, 0.7115], ["La", 0.538, 0.2767, 0.8061], ["O", 0.4252, 0.7839, 0.7347], ["O", 0.7143, 0.2056, 0.4741], ["O", 0.0681, 0.0721, 0.8334], ["La", 0.0101, 0.9922, 0.6849], ["O", 0.3058, 0.3948, 0.6406], ["La", 0.8131, 0.834, 0.6048], ["O", 0.8777, 0.874, 0.9866], ["O", 0.7334, 0.6922, 0.6558], ["La", 0.034, 0.2515, 0.8759], ["O", 0.8674, 0.0963, 0.885], ["Sc", 0.4461, 0.2896, 0.6124], ["O", 0.8034, 0.323, 0.5624], ["O", 0.7934, 0.2761, 0.682], ["La", 0.1794, 0.1746, 0.7773], ["O", 0.5332, 0.2582, 0.6673], ["La", 0.5188, 0.0175, 0.9231], ["O", 0.599, 0.1524, 0.8668], ["O", 0.1271, 0.4613, 0.8702], ["La", 0.2454, 0.0122, 0.8704], ["O", 0.2886, 0.2836, 0.4789], ["O", 0.9701, 0.1146, 0.7466], ["O", 0.9702, 0.7303, 0.5567], ["La", 0.0141, 0.76, 0.4905], ["O", 0.1222, 0.1231, 0.9813], ["La", 0.7386, 0.9951, 0.502], ["O", 0.3767, 0.8606, 0.4481], ["O", 0.3309, 0.1498, 0.6105], ["La", 0.2443, 0.4645, 0.5159], ["O", 0.971, 0.9806, 0.4792], ["La", 0.4204, 0.5885, 0.8009], ["Sc", 0.1157, 0.489, 0.8012], ["La", 0.2529, 0.739, 0.931], ["O", 0.7076, 0.5557, 0.5426], ["O", 0.267, 0.9604, 0.7953], ["O", 0.017, 0.1353, 0.6218], ["La", 0.7858, 0.7057, 0.7979], ["O", 0.0521, 0.8045, 0.7323], ["O", 0.4786, 0.7849, 0.9532], ["La", 0.1707, 0.7796, 0.6039], ["O", 0.7866, 0.7048, 0.8851], ["O", 0.5333, 0.2209, 0.9558], ["La", 0.0718, 0.1052, 0.5498], ["O", 0.9922, 0.8089, 0.6432], ["O", 0.0214, 0.7153, 0.9536], ["O", 0.8575, 0.0261, 0.5609], ["O", 0.9612, 0.2827, 0.9527], ["O", 0.0321, 0.3177, 0.8029], ["La", 0.1084, 0.3235, 0.6338], ["O", 0.0781, 0.4733, 0.7314], ["La", 0.095, 0.8105, 0.8055], ["O", 0.2609, 0.2201, 0.8757], ["Sc", 0.3609, 0.5585, 0.6151], ["O", 0.7925, 0.7903, 0.4728], ["O", 0.1167, 0.838, 0.8839], ["O", 0.8521, 0.3746, 0.8729], ["O", 0.9786, 0.6164, 0.8202], ["O", 0.8925, 0.87, 0.8267], ["La", 0.7798, 0.1748, 0.6126], ["O", 0.7601, 0.4735, 0.9491], ["La", 0.9579, 0.6315, 0.6886], ["O", 0.6213, 0.6387, 0.4468], ["La", 0.2976, 0.4485, 0.7137], ["O", 0.2909, 0.9728, 0.9521], ["O", 0.3621, 0.6332, 0.8819], ["La", 0.9201, 0.4966, 0.5609], ["O", 0.7193, 0.0158, 0.9539], ["La", 0.7386, 0.2529, 0.9165], ["O", 0.1268, 0.1299, 0.4491], ["O", 0.5181, 0.4485, 0.8587], ["La", 0.6424, 0.4542, 0.6937], ["La", 0.3595, 0.088, 0.683], ["O", 0.8701, 0.3723, 0.4483], ["O", 0.5105, 0.4497, 0.7527], ["La", 0.5849, 0.6378, 0.8949], ["La", 0.5529, 0.677, 0.5346], ["O", 0.2064, 0.2325, 0.7053], ["O", 0.2275, 0.918, 0.6766], ["O", 0.4394, 0.9183, 0.8679], ["O", 0.6195, 0.6257, 0.985], ["Sc", 0.2405, 0.7712, 0.7167], ["O", 0.3748, 0.3768, 0.9837], ["O", 0.0202, 0.5281, 0.4831], ["O", 0.6351, 0.8666, 0.5539], ["O", 0.5215, 0.0134, 0.4851], ["La", 0.4869, 0.9186, 0.7919], ["La", 0.6214, 0.3528, 0.5261], ["O", 0.4516, 0.4484, 0.5709], ["O", 0.8035, 0.5465, 0.7377], ["O", 0.2208, 0.6899, 0.4746], ["O", 0.7212, 0.2349, 0.7719], ["La", 0.9044, 0.3396, 0.7431], ["La", 0.9053, 0.8902, 0.9016], ["O", 0.224, 0.5342, 0.9563], ["O", 0.5128, 0.9748, 0.6461], ["O", 0.4677, 0.498, 0.4817]]}, "definitions": "The barrier for holes is the channel's valence edge less the insulator's, and that for electrons is the insulator's conduction edge less the channel's. By our own rule, the glass's valence edge passes over one filled level for every 20 anions, which in oxides usually puts it 0.2 to 0.7 eV under the highest, and with nitrogen can put it further. Its conduction edge passes over up to as many empty levels that are spread over fewer than ten atoms.", "run_times": ["r²SCAN and HSE06 on the channel's crystal in our DFT code (8 atoms): 26 s on 16 vCPUs (Intel Xeon).", "melt, quench and vibrations of the glass with PET-MAD, 6 runs (95 atoms): 1,626 to 1,825 s each on 4 vCPUs (AMD EPYC).", "r²SCAN relaxation of the glass in our DFT code, 6 runs (95 atoms): 167 to 710 s each on 16 vCPUs (AMD EPYC, Intel Xeon).", "levels of the glass in our DFT code, once with HSE06 and twice with dielectric-dependent PBE0, 6 runs (95 atoms): 281 to 521 s each on 16 vCPUs (AMD EPYC).", "melt and quench of the insulator on the channel with PET-MAD, 10 runs (204 atoms): 516 to 939 s each on 16 vCPUs (AMD EPYC, Intel Xeon).", "r²SCAN relaxation of the stack in our DFT code, 10 runs (204 atoms): 164 to 266 s each on 16 vCPUs (AMD EPYC, Intel Xeon)."]}